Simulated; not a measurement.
{"material": "amorphous SiO₂/largely crystalline HfO₂ with an oxide layer of 75% Gd and 25% Lu", "family": "dipole layers between amorphous silica and largely crystalline hafnia", "design": {"dopant": "Gd", "codopant": "Lu", "share": 25}, "added_cations_1e14_per_cm2": {"Gd": 5.44, "Lu": 1.81}, "method": "Learned potentials made this structure. NEP89 quenched the two films, and PET-MAD relaxed them, and then, with every mass set to 25 u, melted the middle of the stack at 5000 K, held it at 3200 K for 4.5 ps, cooled it to 1400 K in 9 ps and then to 100 K, and relaxed it. r²SCAN in VASP at 420 eV (PAW, Γ point, dipole correction) then relaxed it for up to 12 steps, towards 0.12 eV/Å. Atoms tagged 0 stayed where the potentials put them, and those tagged 2 moved as one body. A threshold shift is the vacuum step of a blank, which is the same stack with a layer of HfO₂, less this stack's. The learned potential is poor for open 4f shells, so it melted Y in place of Gd, and only the DFT relaxation tells the two apart. There Gd is trivalent, with its 4f electrons held in the core, so their levels are left out of the gap. Our DFT code has no PAW file of Eu, Gd or Yb with 4f in the core, so VASP calculated these cells. The undoped ones are our DFT code's.", "check_against_measurements": "This method missed its check: for six elements, differences between mean shifts were 0.32 V off, where 0.25 was allowed and predicting no change gives 0.44. That supports a large change's direction, and not its size. The other quantities are unchecked. Measured with Gd alone, in other stacks: about −0.35 V from a cap of unknown dose, though +0.11 V without the gate's silicon overlayer (Caraveo-Frescas et al., Applied Physics Letters, 2012). No measured shift was compared for Lu.", "limits": "There is no silicon channel, gate metal or fixed charge, and the layer was put at the interface by hand. The potentials have no explicit long-range electrostatics. PET-MAD's energies favour large dipoles more than r²SCAN's do, so it probably exaggerates differences between layers. The slab's free faces can set its gap. The melt's height is fixed by an assumed volume for each oxide, which the added thickness mostly repeats.", "note": "This is one small glass. Its step scatters from glass to glass by 0.6 to 1.2 V, depending on the layer, so only the mean of many is a prediction. A state's shares are of its weight inside VASP's PAW spheres, and another division would give other shares.", "zero_of_the_shifts": "The blank only adds HfO₂ to HfO₂, which should shift nothing, yet its vacuum step lies 0.26 ± 0.05 V from that of the stack with no layer, for an unknown cause. So the zero of these shifts is unsure by about that much, and those from the blank were mostly more negative than the measured ones.", "threshold_shift_of_all_cells_V": {"mean": -0.464, "standard_error": 0.085, "cells": 128, "mean_from_the_stack_with_no_layer": -0.2}, "r2SCAN": {"vacuum_step_hafnia_less_silica_eV": -0.854, "slab_gap_eV": 4.215, "highest_filled_state_shares": {"O": 0.92, "Si": 0.0, "Hf": 0.04, "Gd": 0.02, "Lu": 0.02}, "lowest_empty_state_shares": {"O": 0.18, "Si": 0.0, "Hf": 0.73, "Gd": 0.09, "Lu": 0.0}, "threshold_shift_V": -0.153, "largest_force_left_eV_per_angstrom": 0.118, "dopants": {"Gd": {"effective_coordination_number": 5.34, "oxygen_bond_angstrom": 2.291, "share_of_its_oxygens_on_Si": 0.31, "share_of_its_oxygens_on_Hf": 0.79}, "Lu": {"effective_coordination_number": 4.28, "oxygen_bond_angstrom": 2.112, "share_of_its_oxygens_on_Si": 0.33, "share_of_its_oxygens_on_Hf": 0.78}}, "Si_O_Si_bridges": 42, "oxygens_on_one_Si": 12, "O_O_bonds": 0}, "structure_from_the_learned_potentials": {"cell_angstrom": [10.5, 10.5, 29.0], "elements": "O Si O Si O O O O O O Si O Si O O O O Si O Si O O O Si O O Si O O O O Si Si Si O O Si O Si O O O O O O O Si Si Si O Si O Si Si O Si O O O O Si O Si Si O O O O O O Si O O Hf O O Hf Hf Hf Hf O Hf O O Hf O Hf Hf Hf Hf O Hf O O O Hf O O Hf Hf O O O O O O O O O O O Hf Hf O O O O O Hf O Hf Hf O Hf Hf O O O Hf O O O O O O O Hf O O O O O O O O O O Gd O O O O Lu Gd Gd O O Lu Gd Gd Gd O O O", "tags": "01110011101001001010010001100110000011100011000111010000011110111111101121121222211212222111122112211222212212121121222121121112222112111112121111111111111111111111", "positions_angstrom": [[3.092, 1.121, 7.499], [0.676, 7.457, 11.224], [5.213, 6.458, 9.686], [8.938, 1.593, 11.995], [2.183, 6.984, 5.707], [3.866, 6.94, 7.748], [1.566, 2.216, 9.434], [10.157, 8.124, 10.079], [2.87, 0.023, 12.028], [9.058, 6.115, 8.416], [2.884, 9.524, 10.742], [5.565, 9.463, 7.34], [1.804, 0.98, 8.464], [7.079, 3.829, 10.174], [3.583, 2.873, 5.684], [0.832, 9.074, 6.346], [8.359, 9.371, 15.199], [8.568, 6.41, 6.906], [2.212, 10.204, 9.421], [7.041, 9.083, 7.902], [3.903, 4.361, 7.981], [0.109, 1.505, 11.683], [1.005, 6.893, 8.019], [4.42, 4.039, 6.467], [9.868, 6.897, 6.017], [6.114, 4.96, 12.403], [7.786, 0.223, 14.487], [9.535, 0.22, 5.338], [8.294, 2.97, 7.967], [5.441, 9.562, 16.84], [4.485, 9.053, 10.581], [8.001, 0.454, 5.87], [0.483, 0.132, 6.072], [3.167, 1.306, 5.893], [6.786, 10.088, 5.133], [8.024, 4.979, 6.283], [3.059, 4.475, 11.267], [0.668, 5.894, 17.692], [6.873, 6.418, 12.707], [7.524, 7.674, 7.148], [7.779, 2.079, 5.692], [0.487, 0.898, 7.519], [6.813, 8.732, 9.448], [9.859, 3.48, 10.018], [7.997, 10.326, 7.4], [5.934, 3.531, 6.674], [3.774, 6.914, 6.104], [5.965, 3.668, 11.376], [0.652, 2.71, 10.658], [2.12, 8.135, 11.03], [7.532, 3.424, 6.616], [6.425, 7.572, 11.657], [3.947, 5.738, 8.855], [5.308, 9.598, 5.743], [4.627, 8.132, 5.392], [0.841, 7.464, 6.495], [4.285, 0.281, 5.326], [6.098, 2.286, 12.16], [8.452, 0.374, 12.96], [0.485, 7.377, 12.818], [1.266, 6.872, 14.146], [4.343, 5.45, 5.639], [10.352, 6.72, 9.173], [5.667, 7.911, 10.282], [8.286, 1.546, 10.467], [4.42, 3.651, 10.81], [1.695, 3.585, 11.52], [2.849, 5.478, 9.992], [6.138, 10.452, 14.343], [1.712, 0.873, 5.261], [8.352, 2.962, 9.613], [8.001, 1.573, 15.313], [3.702, 3.241, 21.861], [1.287, 4.48, 16.401], [0.827, 5.339, 14.48], [8.903, 8.487, 23.815], [1.542, 6.856, 19.17], [10.2, 3.236, 23.444], [2.288, 8.489, 22.343], [4.952, 3.237, 23.445], [6.423, 10.237, 22.053], [8.57, 3.13, 19.559], [5.825, 1.681, 17.018], [8.952, 6.736, 21.858], [2.688, 10.176, 19.187], [8.902, 1.489, 23.815], [10.199, 6.736, 23.443], [10.201, 10.236, 23.444], [7.536, 1.487, 22.34], [2.97, 8.106, 16.086], [8.366, 10.037, 18.082], [4.492, 0.633, 16.004], [0.449, 0.125, 15.885], [8.952, 10.235, 21.858], [3.654, 8.49, 23.819], [4.858, 5.333, 17.605], [10.037, 7.997, 19.32], [3.653, 4.993, 23.819], [2.287, 4.99, 22.344], [7.349, 3.184, 16.351], [8.308, 7.29, 17.23], [0.844, 4.987, 23.866], [3.653, 1.49, 23.818], [8.903, 4.988, 23.816], [1.174, 6.739, 22.054], [6.166, 6.871, 14.089], [8.953, 3.237, 21.857], [6.096, 8.486, 23.863], [4.506, 3.824, 18.83], [6.425, 3.236, 22.055], [8.82, 3.007, 12.709], [4.951, 10.236, 23.444], [0.794, 1.502, 17.291], [2.428, 8.438, 20.27], [6.095, 1.486, 23.866], [1.934, 8.551, 17.777], [1.174, 3.237, 22.056], [1.174, 10.239, 22.055], [7.538, 4.987, 22.34], [7.802, 1.311, 20.132], [2.286, 1.488, 22.344], [8.162, 6.86, 19.177], [2.484, 1.449, 20.196], [7.536, 8.487, 22.34], [9.318, 9.896, 19.764], [4.677, 7.022, 16.236], [3.8, 1.6, 14.3], [3.702, 10.238, 21.86], [4.95, 6.736, 23.444], [6.423, 6.736, 22.053], [3.703, 6.74, 21.859], [1.993, 5.068, 20.24], [1.757, 3.248, 18.011], [0.845, 8.487, 23.867], [8.238, 5.073, 20.125], [4.653, 9.765, 19.32], [2.864, 3.36, 19.653], [2.901, 0.757, 17.423], [3.501, 6.561, 18.651], [0.845, 1.486, 23.868], [8.849, 4.29, 15.728], [6.095, 4.986, 23.866], [7.501, 8.521, 20.18], [7.218, 3.538, 18.272], [5.844, 4.475, 15.978], [3.126, 9.762, 15.092], [8.42, 6.19, 12.892], [4.931, 0.653, 12.679], [0.886, 7.794, 15.425], [2.865, 7.081, 14.264], [6.156, 6.505, 18.731], [0.506, 0.073, 18.882], [6.392, 0.273, 18.5], [4.455, 5.461, 14.4], [4.801, 7.682, 20.017], [1.116, 2.604, 15.53], [0.434, 5.976, 10.518], [9.394, 4.623, 13.798], [6.692, 8.03, 15.895], [1.719, 0.838, 14.158], [9.985, 8.814, 16.783], [3.307, 5.162, 12.654], [3.154, 4.941, 16.259], [9.746, 2.478, 18.151]]}, "structure_after_r2SCAN": {"cell_angstrom": [10.5, 10.5, 29.0], "elements": "O Si O Si O O O O O O Si O Si O O O O Si O Si O O O Si O O Si O O O O Si Si Si O O Si O Si O O O O O O O Si Si Si O Si O Si Si O Si O O O O Si O Si Si O O O O O O Si O O Hf O O Hf Hf Hf Hf O Hf O O Hf O Hf Hf Hf Hf O Hf O O O Hf O O Hf Hf O O O O O O O O O O O Hf Hf O O O O O Hf O Hf Hf O Hf Hf O O O Hf O O O O O O O Hf O O O O O O O O O O Gd O O O O Lu Gd Gd O O Lu Gd Gd Gd O O O", "tags": "01110011101001001010010001100110000011100011000111010000011110111111101121121222211212222111122112211222212212121121222121121112222112111112121111111111111111111111", "positions_angstrom": [[3.092, 1.121, 7.499], [0.645, 7.541, 11.198], [5.202, 6.467, 9.693], [8.929, 1.649, 11.968], [2.183, 6.984, 5.707], [3.866, 6.94, 7.748], [1.578, 2.228, 9.422], [10.145, 8.169, 10.019], [2.878, 0.099, 11.947], [9.058, 6.115, 8.416], [2.878, 9.552, 10.707], [5.565, 9.463, 7.34], [1.804, 0.98, 8.464], [7.084, 3.905, 10.143], [3.583, 2.873, 5.684], [0.832, 9.074, 6.346], [8.386, 9.501, 15.179], [8.568, 6.41, 6.906], [2.178, 10.189, 9.384], [7.041, 9.083, 7.902], [3.903, 4.361, 7.981], [0.102, 1.519, 11.649], [1.005, 6.893, 8.019], [4.42, 4.039, 6.467], [9.868, 6.897, 6.017], [6.113, 5.078, 12.365], [7.798, 0.34, 14.474], [9.535, 0.22, 5.338], [8.294, 2.97, 7.967], [5.455, 9.74, 16.79], [4.464, 9.08, 10.495], [8.001, 0.454, 5.87], [0.483, 0.132, 6.072], [3.167, 1.306, 5.893], [6.786, 10.088, 5.133], [8.024, 4.979, 6.283], [3.034, 4.521, 11.256], [0.721, 6.1, 17.621], [6.95, 6.506, 12.653], [7.524, 7.674, 7.148], [7.779, 2.079, 5.692], [0.487, 0.898, 7.519], [6.82, 8.732, 9.442], [9.873, 3.511, 9.984], [7.997, 10.326, 7.4], [5.934, 3.531, 6.674], [3.774, 6.914, 6.104], [5.979, 3.77, 11.363], [0.651, 2.726, 10.635], [2.11, 8.172, 11.01], [7.532, 3.424, 6.616], [6.362, 7.662, 11.672], [3.947, 5.738, 8.855], [5.308, 9.598, 5.743], [4.627, 8.132, 5.392], [0.841, 7.464, 6.495], [4.285, 0.281, 5.326], [6.152, 2.397, 12.153], [8.427, 0.446, 12.929], [0.438, 7.558, 12.791], [1.295, 7.058, 14.076], [4.343, 5.45, 5.639], [10.346, 6.734, 9.17], [5.647, 7.939, 10.265], [8.271, 1.595, 10.444], [4.424, 3.726, 10.82], [1.695, 3.586, 11.512], [2.811, 5.484, 9.953], [6.146, 10.606, 14.336], [1.712, 0.873, 5.261], [8.35, 3.012, 9.606], [8.036, 1.704, 15.275], [3.684, 3.446, 21.73], [1.33, 4.692, 16.334], [0.837, 5.538, 14.436], [8.884, 8.693, 23.684], [1.589, 7.061, 19.085], [10.181, 3.442, 23.313], [2.27, 8.694, 22.212], [4.933, 3.442, 23.314], [6.404, 10.442, 21.922], [8.573, 3.328, 19.456], [5.824, 1.86, 16.921], [8.933, 6.941, 21.727], [2.689, 10.385, 19.078], [8.884, 1.695, 23.684], [10.181, 6.941, 23.312], [10.182, 10.441, 23.313], [7.518, 1.692, 22.209], [2.998, 8.289, 15.976], [8.351, 10.218, 17.998], [4.513, 0.787, 15.91], [0.499, 0.352, 15.79], [8.933, 10.441, 21.727], [3.635, 8.695, 23.688], [4.867, 5.538, 17.517], [10.059, 8.216, 19.277], [3.634, 5.199, 23.688], [2.268, 5.195, 22.213], [7.32, 3.356, 16.204], [8.469, 7.415, 17.218], [0.825, 5.192, 23.735], [3.634, 1.695, 23.687], [8.884, 5.194, 23.685], [1.156, 6.944, 21.924], [6.374, 6.936, 14.099], [8.935, 3.442, 21.726], [6.078, 8.691, 23.732], [4.55, 4.078, 18.8], [6.406, 3.442, 21.924], [8.871, 3.082, 12.65], [4.932, 10.441, 23.314], [0.851, 1.726, 17.194], [2.437, 8.656, 20.159], [6.077, 1.692, 23.735], [1.994, 8.735, 17.686], [1.155, 3.442, 21.925], [1.156, 10.444, 21.924], [7.519, 5.192, 22.209], [7.804, 1.513, 20.009], [2.268, 1.694, 22.213], [8.21, 7.057, 19.13], [2.458, 1.656, 20.074], [7.518, 8.693, 22.209], [9.317, 10.118, 19.656], [4.68, 7.201, 16.125], [3.83, 1.759, 14.213], [3.684, 10.443, 21.729], [4.932, 6.941, 23.313], [6.405, 6.942, 21.922], [3.684, 6.945, 21.728], [2.012, 5.267, 20.124], [1.841, 3.446, 17.894], [0.826, 8.692, 23.736], [8.154, 5.255, 20.037], [4.648, 10.03, 19.219], [2.892, 3.566, 19.557], [2.91, 0.952, 17.32], [3.538, 6.763, 18.574], [0.826, 1.692, 23.737], [8.756, 4.488, 15.507], [6.077, 5.191, 23.735], [7.492, 8.728, 20.072], [7.296, 3.719, 18.107], [5.799, 4.624, 15.918], [3.17, 9.938, 14.998], [8.499, 6.228, 12.62], [4.965, 0.728, 12.614], [0.955, 7.986, 15.356], [2.898, 7.286, 14.136], [6.215, 6.775, 18.515], [0.503, 0.239, 18.724], [6.399, 0.464, 18.383], [4.501, 5.64, 14.304], [4.856, 7.929, 19.913], [1.101, 2.845, 15.442], [0.419, 6.03, 10.544], [9.477, 4.74, 13.643], [6.77, 8.113, 15.968], [1.709, 1.04, 14.04], [10.085, 9.016, 16.764], [3.224, 5.246, 12.625], [3.175, 5.167, 16.188], [9.849, 2.708, 18.142]]}, "run_times": ["melt and quench of 2 cells with the learned potential PET-MAD, 64 runs (164 atoms): 1,991 to 5,593 s each on 4 vCPUs (AMD EPYC, Intel Xeon).", "r²SCAN relaxation in VASP, 128 runs (164 atoms): 2,190 to 6,919 s each on 16 vCPUs (AMD EPYC, Intel Xeon).", "a step, with no result as it stopped with an error, 8 runs: 3,705 to 4,633 s each on 16 vCPUs (AMD EPYC, Intel Xeon)."]}